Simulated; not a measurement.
{"formula": "TlC3H2Se", "space_group": "P-1", "property": "Seebeck coefficient against doping and temperature", "of": {"carriers": "electrons"}, "method": {"name": "Boltzmann equation at a constant relaxation time, on r²SCAN's bands with spin–orbit coupling", "program": "The DFT code and BoltzTraP2 26.3.1", "known_error": "In our only tests with gaps over 1 eV in r²SCAN, on three oxides and TiCoSb, whose gaps reach 2.2 eV, it fell short of all 14 measured coefficients, typically by a third. Our checks add no k-points between the lines that a note describes, so a value can occasionally be off by several times what they show, above all where many bands cross near an edge, as in a supercell."}, "notes": ["Each mass is that of one parabolic band with as many electrons and the same conductivity or Seebeck coefficient.", "The values without an axis are for grains of all orientations side by side. In so low a symmetry the axes are the conductivity's principal ones, which are found anew at each doping and temperature.", "While one sign of carrier conducts, the coefficient depends on how the relaxation time changes with energy, and not on its length. The second set of values has scattering in proportion to the density of states, which in doped crystals missed measurements by more, nearly always falling short, and sometimes had the wrong sign.", "Doping only moves the Fermi level in the static crystal's bands, which is crude at 10²¹ per cm³. Phonon drag and polarons are left out, and whether the crystal can be so doped or so heated isn't calculated.", "The remaining notes are on the crystal's structure and ground state.", "The gap in r²SCAN is typically 20 to 30% too narrow, by our tests.", "With spin–orbit coupling a gap in r²SCAN is usually too narrow, so it needn't be nearer the real one than the gap without."], "values": {"net_doping_per_cm3": [1e+18, 1e+19, 1e+20, 1e+21], "seebeck_coefficient_microvolt_per_K": {"300 K": [-451, -261, -125, -58], "600 K": [-601, -406, -231, -97], "900 K": [-678, -482, -292, -124]}, "seebeck_coefficient_with_scattering_by_density_of_states_microvolt_per_K": {"300 K": [-377, -186, -36, -31], "600 K": [-485, -290, -114, -47], "900 K": [-564, -367, -181, -65]}, "seebeck_coefficient_by_axis_microvolt_per_K": {"best conducting": {"300 K": [-461, -272, -139, -62], "600 K": [-620, -424, -248, -100], "900 K": [-691, -494, -302, -122]}, "second": {"300 K": [-439, -248, -96, -6], "600 K": [-552, -356, -174, -68], "900 K": [-626, -433, -245, -139]}, "third": {"300 K": [-423, -231, -85, -59], "600 K": [-553, -358, -189, -91], "900 K": [-648, -454, -270, -119]}}, "conductivity_over_relaxation_time_1e18_per_ohm_m_s": {"300 K": [0.046, 0.45, 3.8, 26], "600 K": [0.035, 0.35, 3.2, 25], "900 K": [0.029, 0.29, 2.8, 23]}, "conductivity_over_relaxation_time_by_axis_1e18_per_ohm_m_s": {"best conducting": {"300 K": [0.086, 0.85, 8.0, 69], "600 K": [0.076, 0.76, 7.3, 64], "900 K": [0.067, 0.67, 6.6, 57]}, "second": {"300 K": [0.032, 0.31, 2.3, 5.9], "600 K": [0.02, 0.19, 1.6, 6.0], "900 K": [0.013, 0.12, 1.1, 6.3]}, "third": {"300 K": [0.018, 0.17, 1.1, 4.7], "600 K": [0.01, 0.1, 0.81, 4.5], "900 K": [0.007, 0.069, 0.63, 4.3]}}, "undoped_seebeck_coefficient_microvolt_per_K": {"900 K": -90}, "undoped_seebeck_coefficient_with_scattering_by_density_of_states_microvolt_per_K": {"900 K": -443}, "undoped_seebeck_coefficient_by_axis_microvolt_per_K": {"best conducting": {"900 K": -647}, "second": {"900 K": 519}, "third": {"900 K": -19}}, "undoped_conductivity_over_relaxation_time_1e18_per_ohm_m_s": {"900 K": 0.0011}, "undoped_conductivity_over_relaxation_time_by_axis_1e18_per_ohm_m_s": {"best conducting": {"900 K": 0.0016}, "second": {"900 K": 0.0015}, "third": {"900 K": 0.00033}}, "undoped_carriers_of_each_sign_per_cm3": {"900 K": 2.2e+16}, "fermi_level_above_the_conduction_band_bottom_eV": {"300 K": [-0.07, 0.0, 0.09, 0.25], "600 K": [-0.21, -0.09, 0.04, 0.24], "900 K": [-0.39, -0.21, -0.03, 0.21]}, "conductivity_mass_in_electron_masses": {"300 K": [0.62, 0.63, 0.74, 1.1], "600 K": [0.8, 0.81, 0.87, 1.1], "900 K": [0.98, 0.98, 1.0, 1.2]}, "seebeck_mass_in_electron_masses": {"300 K": [0.72, 0.74, 1.0, 2.0], "600 K": [1.2, 1.2, 1.3, 1.7], "900 K": [1.4, 1.4, 1.5, 1.6]}, "highest_power_factor_over_relaxation_time_1e10_W_per_m_K2_s": {"300 K": 10, "600 K": 26, "900 K": 37}, "doping_at_that_power_factor_per_cm3": {"300 K": 5e+20, "600 K": 6e+20, "900 K": 6e+20}, "seebeck_coefficient_at_that_power_factor_microvolt_per_K": {"300 K": -81, "600 K": -131, "900 K": -162}, "with_a_coefficient_of_at_least_100_microvolt_per_K": {"highest_power_factor_over_relaxation_time_1e10_W_per_m_K2_s": {"300 K": 8.9}, "doping_at_that_power_factor_per_cm3": {"300 K": 3e+20}, "seebeck_coefficient_at_that_power_factor_microvolt_per_K": {"300 K": -100}}, "gap_of_these_bands_eV": 1.45}, "structure": {"cell": {"a": 6.749, "b": 7.004, "c": 9.885, "alpha": 71.04, "beta": 86.13, "gamma": 88.98}, "sites": [["Tl", "2i", 0.0511, 0.1006, 0.1414], ["Tl", "2i", 0.4837, 0.4019, 0.852], ["C", "2i", 0.0201, 0.519, 0.3531], ["C", "2i", 0.1164, 0.3635, 0.5962], ["C", "2i", 0.1361, 0.3817, 0.4516], ["C", "2i", 0.3615, 0.8668, 0.5905], ["C", "2i", 0.3793, 0.8878, 0.4453], ["C", "2i", 0.4819, 0.9782, 0.6476], ["H", "2i", 0.2088, 0.2561, 0.67], ["H", "2i", 0.2518, 0.7623, 0.6594], ["H", "2i", 0.2423, 0.287, 0.4163], ["H", "2i", 0.2845, 0.7975, 0.4054], ["Se", "2i", 0.0479, 0.5431, 0.1538], ["Se", "2i", 0.4515, 0.9539, 0.8468]], "relaxed_in": "r²SCAN", "starting_structure": "a measured one from the Crystallography Open Database"}, "ground_state": {"method": "r²SCAN", "program": "dft", "energy_above_hull_meV_per_atom": 188, "magnetic_order": "none"}, "notes_on_the_results": {"notes": ["The bands have a gap of 1.45 eV, against a gap of 1.75 eV without spin–orbit coupling.", "Within 0.3 eV of their bottom, the conduction bands have minima at the zone-boundary point k = (0.5, −0.5, 0) (one valley) and at the zone-boundary point k = (0.5, −0.5, 0) (one valley, 0.20 eV higher). Here k is in the reciprocal axes of the conventional cell. Valleys with a barrier of under 15 meV between them count as one. Where two bands cross, the interpolation can make the crossing look like a valley.", "The sums count the calculated bands' states within 1.2 eV of the band edges, with BoltzTraP2's limit on the Fermi function's argument (fd._FD_XMAX) set to 60. For the second set, our script finds the mean squared velocity at each energy in bins of 0.005 meV, on up to eight randomly shifted k-meshes.", "BoltzTraP2 interpolated the bands from 1,096 k-points that symmetry leaves distinct, and misses further points near the edges by about 1 meV. The crystal's lattice planes lie up to 9.3 Å apart, so each k-point near a band edge was put on a line of 12 across the zone, at right angles to those planes. As a check, the sums were repeated with lines of half as many, and with a Fourier series that is smoother from one line to the next, each time with other random shifts. That changes the given tables of Seebeck coefficients and conductivities by 3% or less, with a coefficient's size taken as at least 86 μV/K and at most 500.", "The undoped values hang on the gap, and the coefficient above all on the assumption that electrons and holes have the same relaxation time. At 900 K they hold only for a perfect crystal, since a real one's defects can outnumber so few carriers. At 300 and 600 K so few carriers cross the gap that they aren't given.", "The highest power factor is sought among the dopings of 10¹⁷ to 10²¹ per cm³ that give the coefficient the carriers' own sign, and leave the Fermi level within 0.5 eV of the gap. At 300 K its coefficient is under 100 μV/K in size, so the carriers' own conduction of heat would leave a poor thermoelectric."]}, "run_times": {"this_property": ["r²SCAN+SOC single point with band energies, 4 runs (28 atoms, 24 k-points): from 82 s (bands at 50 k-points) to 2.9 min (bands at 210 k-points) on 16 vCPUs (Intel Xeon), summing to 9.6 min.", "r²SCAN+SOC single point with band energies, 3 runs (28 atoms, 24 k-points, bands at 204 k-points): 2.5 to 6.8 min each on 16 vCPUs (Intel Xeon), summing to 14 min.", "BoltzTraP2, band interpolation and Boltzmann transport, 3 runs (28 atoms, 12 bands): from 15 s (850 irreducible k-points) to 16 s (1,096 irreducible k-points) on 4 vCPUs (AMD EPYC), summing to 47 s.", "BoltzTraP2, band interpolation and search for valleys (28 atoms, 12 bands, 490 irreducible k-points): 6 s on 4 vCPUs (AMD EPYC).", "Together these used 6.3 vCPU-hours."]}}